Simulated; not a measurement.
{"material": "amorphous Ga₂Zn₂O₅ on 4H-SiC", "family": "amorphous insulators on GaN and silicon carbide", "design": {"channel": "4H-SiC", "host": "Zn", "guest": "Ga", "share": 0.5, "nitrogen": 0}, "what": "one periodic stack of amorphous Ga₂Zn₂O₅ and 4H-SiC(0001), with two interfaces", "formula": "Ga28Zn28C120H24O82Si120", "method": "Quenched from the melt with the learned potential PET-MAD, and partly relaxed in r²SCAN with the channel's inner planes held. The barriers use this stack's line-up, HSE06 edges for the channel, and dielectric-dependent PBE0 edges for the vibrating glass. The channel is two mirrored halves, whose backs are capped with hydrogen and face each other across a gap.", "check_against_measurements": {"summary": "Barriers for holes were compared with 18 photoemission values from three groups, mostly of simple oxides on GaN. A change of insulator within one group's values was 0.63 eV off, against 1.03 eV for predicting no change, but among the metal oxides alone it was hardly better than predicting no change. Barriers for electrons failed the same check (1.6 eV off, no better than no change), and oxynitrides, the interface's own dipole and the other properties are unchecked.", "properties": {"barrier for holes": {"bar": "missed, with an error in a change of 0.63 eV, where 0.5 was allowed and predicting no change gives 1.03", "least_change_taken_as_resolved": "0.65 eV"}}, "failed": {"barrier for electrons": "an error in a change of 1.63 eV, against a bar of 0.50 and 1.60 for predicting no change"}}, "known_limit": "Against 12 measured cases on GaN and SiC, ten of this method's conduction edges were within about 0.8 eV, as often high as low. MgO's was about 3 eV too low, and that of an oxide of Al and Ti 1.5 eV too high. So a change in the barrier for electrons between insulators was no better than predicting none.", "caveats": ["By our own rule, a cell is partly crystallised if its cations' strongest Bragg peak is over half a perfect crystal's. Glassy ones have 0.15 to 0.4 of it, and some lie between.", "The hybrid's gaps of these glasses can miss those of real films by about 2 eV either way. Silica's is 9.9 eV against a measured 8.9 (Afanas'ev and Stesmans, 2000), and MgO's barriers on GaN are 2.3 eV for holes and 0.1 for electrons, against a measured 1.2 and 2.8 (Supardan and colleagues, 2019)."], "quench_ps": 14.4, "partly_crystallised": false, "strongest_bragg_peak_of_the_cations": 0.253, "barriers_ev": {"electrons": -1.039, "holes": 1.759}, "r2scan_gap_at_one_k_point_ev": 1.94, "largest_force_left_ev_angstrom": 0.121, "structure_from_learned_potential": {"lattice_angstrom": [[9.228, 5.328, 0.0], [-9.228, 5.328, 0.0], [0.0, 0.0, 48.123]], "sites_fractional": [["Si", 0.0063, 0.5063, 0.5703], ["Si", 0.1736, 0.8437, 0.5712], ["Si", 0.0041, 0.0076, 0.5694], ["Si", 0.171, 0.3395, 0.5683], ["Si", 0.3366, 0.6727, 0.5692], ["Si", 0.3365, 0.1733, 0.5693], ["Si", 0.5041, 0.5041, 0.5684], ["Si", 0.6704, 0.8382, 0.5689], ["Si", 0.5012, 0.0036, 0.5697], ["Si", 0.6724, 0.3431, 0.5709], ["Si", 0.8362, 0.6721, 0.5702], ["Si", 0.8403, 0.1736, 0.569], ["C", 0.1703, 0.6744, 0.5573], ["C", 0.3369, 0.0066, 0.5565], ["C", 0.1699, 0.1719, 0.5559], ["C", 0.3374, 0.5059, 0.5562], ["C", 0.5028, 0.8378, 0.5563], ["C", 0.5042, 0.3372, 0.5564], ["C", 0.6701, 0.6708, 0.556], ["C", 0.8372, 0.0053, 0.5562], ["C", 0.6704, 0.1727, 0.5579], ["C", 0.8389, 0.5061, 0.5571], ["C", 0.0042, 0.8392, 0.5577], ["C", 0.0046, 0.3397, 0.556], ["Si", 0.167, 0.6682, 0.5176], ["Si", 0.3337, 0.0009, 0.5173], ["Si", 0.167, 0.1673, 0.517], ["Si", 0.334, 0.5011, 0.517], ["Si", 0.5002, 0.8338, 0.5172], ["Si", 0.5009, 0.3336, 0.5172], ["Si", 0.6672, 0.6672, 0.5171], ["Si", 0.834, 0.0008, 0.5171], ["Si", 0.6671, 0.1679, 0.5178], ["Si", 0.8343, 0.501, 0.5176], ["Si", 0.0008, 0.8341, 0.5178], ["Si", 0.0006, 0.3344, 0.517], ["C", 0.1667, 0.5, 0.5042], ["C", 0.3333, 0.8333, 0.5042], ["C", 0.1667, 1.0, 0.5042], ["C", 0.3333, 0.3333, 0.5042], ["C", 0.5, 0.6667, 0.5042], ["C", 0.5, 0.1667, 0.5042], ["C", 0.6667, 0.5, 0.5042], ["C", 0.8333, 0.8333, 0.5042], ["C", 0.6667, 1.0, 0.5042], ["C", 0.8333, 0.3333, 0.5042], ["C", 0.0, 0.6667, 0.5042], ["C", 0.0, 0.1667, 0.5042], ["Si", 0.1667, 0.5, 0.4648], ["Si", 0.3333, 0.8333, 0.4648], ["Si", 0.1667, 1.0, 0.4648], ["Si", 0.3333, 0.3333, 0.4648], ["Si", 0.5, 0.6667, 0.4648], ["Si", 0.5, 0.1667, 0.4648], ["Si", 0.6667, 0.5, 0.4648], ["Si", 0.8333, 0.8333, 0.4648], ["Si", 0.6667, 1.0, 0.4648], ["Si", 0.8333, 0.3333, 0.4648], ["Si", 0.0, 0.6667, 0.4648], ["Si", 0.0, 0.1667, 0.4648], ["C", 0.1667, 0.6667, 0.4517], ["C", 0.3333, 0.0, 0.4517], ["C", 0.1667, 0.1667, 0.4517], ["C", 0.3333, 0.5, 0.4517], ["C", 0.5, 0.8333, 0.4517], ["C", 0.5, 0.3333, 0.4517], ["C", 0.6667, 0.6667, 0.4517], ["C", 0.8333, 0.0, 0.4517], ["C", 0.6667, 0.1667, 0.4517], ["C", 0.8333, 0.5, 0.4517], ["C", 0.0, 0.8333, 0.4517], ["C", 0.0, 0.3333, 0.4517], ["Si", 0.1667, 0.6667, 0.4125], ["Si", 0.3333, 0.0, 0.4125], ["Si", 0.1667, 0.1667, 0.4125], ["Si", 0.3333, 0.5, 0.4125], ["Si", 0.5, 0.8333, 0.4125], ["Si", 0.5, 0.3333, 0.4125], ["Si", 0.6667, 0.6667, 0.4125], ["Si", 0.8333, 0.0, 0.4125], ["Si", 0.6667, 0.1667, 0.4125], ["Si", 0.8333, 0.5, 0.4125], ["Si", 0.0, 0.8333, 0.4125], ["Si", 0.0, 0.3333, 0.4125], ["C", 1.0, 0.5, 0.3995], ["C", 0.1667, 0.8333, 0.3995], ["C", 0.0, 0.0, 0.3995], ["C", 0.1667, 0.3333, 0.3995], ["C", 0.3333, 0.6667, 0.3995], ["C", 0.3333, 0.1667, 0.3995], ["C", 0.5, 0.5, 0.3995], ["C", 0.6667, 0.8333, 0.3995], ["C", 0.5, 1.0, 0.3995], ["C", 0.6667, 0.3333, 0.3995], ["C", 0.8333, 0.6667, 0.3995], ["C", 0.8333, 0.1667, 0.3995], ["Si", 1.0, 0.5, 0.3602], ["Si", 0.1667, 0.8333, 0.3602], ["Si", 0.0, 0.0, 0.3602], ["Si", 0.1667, 0.3333, 0.3602], ["Si", 0.3333, 0.6667, 0.3602], ["Si", 0.3333, 0.1667, 0.3602], ["Si", 0.5, 0.5, 0.3602], ["Si", 0.6667, 0.8333, 0.3602], ["Si", 0.5, 1.0, 0.3602], ["Si", 0.6667, 0.3333, 0.3602], ["Si", 0.8333, 0.6667, 0.3602], ["Si", 0.8333, 0.1667, 0.3602], ["C", 0.1667, 0.6667, 0.3471], ["C", 0.3333, 0.0, 0.3471], ["C", 0.1667, 0.1667, 0.3471], ["C", 0.3333, 0.5, 0.3471], ["C", 0.5, 0.8333, 0.3471], ["C", 0.5, 0.3333, 0.3471], ["C", 0.6667, 0.6667, 0.3471], ["C", 0.8333, 0.0, 0.3471], ["C", 0.6667, 0.1667, 0.3471], ["C", 0.8333, 0.5, 0.3471], ["C", 0.0, 0.8333, 0.3471], ["C", 0.0, 0.3333, 0.3471], ["H", 0.1667, 0.6667, 0.3248], ["H", 0.3333, 0.0, 0.3248], ["H", 0.1667, 0.1667, 0.3248], ["H", 0.3333, 0.5, 0.3248], ["H", 0.5, 0.8333, 0.3248], ["H", 0.5, 0.3333, 0.3248], ["H", 0.6667, 0.6667, 0.3248], ["H", 0.8333, 0.0, 0.3248], ["H", 0.6667, 0.1667, 0.3248], ["H", 0.8333, 0.5, 0.3248], ["H", 0.0, 0.8333, 0.3248], ["H", 0.0, 0.3333, 0.3248], ["Si", 0.9995, 0.5013, 0.0002], ["Si", 0.1693, 0.8348, 0.9987], ["Si", 0.997, 0.9973, 0.9986], ["Si", 0.1631, 0.33, 0.0011], ["Si", 0.3324, 0.6645, 0.0002], ["Si", 0.3294, 0.162, 1.0], ["Si", 0.4936, 0.4952, 1.0], ["Si", 0.6652, 0.8316, 0.9995], ["Si", 0.498, 0.0015, 0.0], ["Si", 0.663, 0.3366, 0.0001], ["Si", 0.834, 0.6673, 0.9997], ["Si", 0.8301, 0.168, 0.0002], ["C", 0.1664, 0.6669, 0.0126], ["C", 0.3327, 0.999, 0.0135], ["C", 0.1634, 0.1637, 0.0129], ["C", 0.3305, 0.4978, 0.0135], ["C", 0.4996, 0.8339, 0.0123], ["C", 0.4965, 0.3317, 0.013], ["C", 0.6636, 0.6643, 0.0122], ["C", 0.8305, 0.0001, 0.0124], ["C", 0.6648, 0.1692, 0.0127], ["C", 0.8319, 0.5, 0.0131], ["C", 0.0009, 0.8335, 0.0123], ["C", 0.9973, 0.3326, 0.0132], ["Si", 0.1665, 0.667, 0.052], ["Si", 0.333, 0.9996, 0.0523], ["Si", 0.1659, 0.1656, 0.0521], ["Si", 0.333, 0.4996, 0.0525], ["Si", 0.5, 0.8336, 0.052], ["Si", 0.4995, 0.3331, 0.0523], ["Si", 0.6661, 0.6663, 0.052], ["Si", 0.833, 0.0001, 0.052], ["Si", 0.6664, 0.1673, 0.0523], ["Si", 0.8331, 0.5001, 0.0523], ["Si", 0.0006, 0.8337, 0.0518], ["Si", 0.9993, 0.333, 0.0524], ["C", 0.1667, 0.5, 0.0653], ["C", 0.3333, 0.8333, 0.0653], ["C", 0.1667, 1.0, 0.0653], ["C", 0.3333, 0.3333, 0.0653], ["C", 0.5, 0.6667, 0.0653], ["C", 0.5, 0.1667, 0.0653], ["C", 0.6667, 0.5, 0.0653], ["C", 0.8333, 0.8333, 0.0653], ["C", 0.6667, 1.0, 0.0653], ["C", 0.8333, 0.3333, 0.0653], ["C", 0.0, 0.6667, 0.0653], ["C", 0.0, 0.1667, 0.0653], ["Si", 0.1667, 0.5, 0.1046], ["Si", 0.3333, 0.8333, 0.1046], ["Si", 0.1667, 1.0, 0.1046], ["Si", 0.3333, 0.3333, 0.1046], ["Si", 0.5, 0.6667, 0.1046], ["Si", 0.5, 0.1667, 0.1046], ["Si", 0.6667, 0.5, 0.1046], ["Si", 0.8333, 0.8333, 0.1046], ["Si", 0.6667, 1.0, 0.1046], ["Si", 0.8333, 0.3333, 0.1046], ["Si", 0.0, 0.6667, 0.1046], ["Si", 0.0, 0.1667, 0.1046], ["C", 0.1667, 0.6667, 0.1177], ["C", 0.3333, 0.0, 0.1177], ["C", 0.1667, 0.1667, 0.1177], ["C", 0.3333, 0.5, 0.1177], ["C", 0.5, 0.8333, 0.1177], ["C", 0.5, 0.3333, 0.1177], ["C", 0.6667, 0.6667, 0.1177], ["C", 0.8333, 0.0, 0.1177], ["C", 0.6667, 0.1667, 0.1177], ["C", 0.8333, 0.5, 0.1177], ["C", 0.0, 0.8333, 0.1177], ["C", 0.0, 0.3333, 0.1177], ["Si", 0.1667, 0.6667, 0.157], ["Si", 0.3333, 0.0, 0.157], ["Si", 0.1667, 0.1667, 0.157], ["Si", 0.3333, 0.5, 0.157], ["Si", 0.5, 0.8333, 0.157], ["Si", 0.5, 0.3333, 0.157], ["Si", 0.6667, 0.6667, 0.157], ["Si", 0.8333, 0.0, 0.157], ["Si", 0.6667, 0.1667, 0.157], ["Si", 0.8333, 0.5, 0.157], ["Si", 0.0, 0.8333, 0.157], ["Si", 0.0, 0.3333, 0.157], ["C", 1.0, 0.5, 0.1699], ["C", 0.1667, 0.8333, 0.1699], ["C", 0.0, 0.0, 0.1699], ["C", 0.1667, 0.3333, 0.1699], ["C", 0.3333, 0.6667, 0.1699], ["C", 0.3333, 0.1667, 0.1699], ["C", 0.5, 0.5, 0.1699], ["C", 0.6667, 0.8333, 0.1699], ["C", 0.5, 1.0, 0.1699], ["C", 0.6667, 0.3333, 0.1699], ["C", 0.8333, 0.6667, 0.1699], ["C", 0.8333, 0.1667, 0.1699], ["Si", 1.0, 0.5, 0.2093], ["Si", 0.1667, 0.8333, 0.2093], ["Si", 0.0, 0.0, 0.2093], ["Si", 0.1667, 0.3333, 0.2093], ["Si", 0.3333, 0.6667, 0.2093], ["Si", 0.3333, 0.1667, 0.2093], ["Si", 0.5, 0.5, 0.2093], ["Si", 0.6667, 0.8333, 0.2093], ["Si", 0.5, 1.0, 0.2093], ["Si", 0.6667, 0.3333, 0.2093], ["Si", 0.8333, 0.6667, 0.2093], ["Si", 0.8333, 0.1667, 0.2093], ["C", 0.1667, 0.6667, 0.2224], ["C", 0.3333, 0.0, 0.2224], ["C", 0.1667, 0.1667, 0.2224], ["C", 0.3333, 0.5, 0.2224], ["C", 0.5, 0.8333, 0.2224], ["C", 0.5, 0.3333, 0.2224], ["C", 0.6667, 0.6667, 0.2224], ["C", 0.8333, 0.0, 0.2224], ["C", 0.6667, 0.1667, 0.2224], ["C", 0.8333, 0.5, 0.2224], ["C", 0.0, 0.8333, 0.2224], ["C", 0.0, 0.3333, 0.2224], ["H", 0.1667, 0.6667, 0.2446], ["H", 0.3333, 0.0, 0.2446], ["H", 0.1667, 0.1667, 0.2446], ["H", 0.3333, 0.5, 0.2446], ["H", 0.5, 0.8333, 0.2446], ["H", 0.5, 0.3333, 0.2446], ["H", 0.6667, 0.6667, 0.2446], ["H", 0.8333, 0.0, 0.2446], ["H", 0.6667, 0.1667, 0.2446], ["H", 0.8333, 0.5, 0.2446], ["H", 0.0, 0.8333, 0.2446], ["H", 0.0, 0.3333, 0.2446], ["Zn", 0.1302, 0.3075, 0.6791], ["Ga", 0.6799, 0.5196, 0.6267], ["O", 0.1935, 0.5394, 0.9206], ["Ga", 0.2688, 0.5708, 0.7718], ["Ga", 0.5206, 0.2036, 0.6599], ["O", 0.3246, 0.8897, 0.9171], ["O", 0.1751, 0.8871, 0.8207], ["O", 0.3739, 0.2355, 0.7526], ["O", 0.7033, 0.0404, 0.7033], ["Zn", 0.0033, 0.1582, 0.9468], ["O", 0.3336, 0.6518, 0.9663], ["Zn", 0.771, 0.4941, 0.6927], ["O", 0.8255, 0.1784, 0.965], ["O", 0.9553, 0.9336, 0.8583], ["O", 0.4169, 0.4367, 0.8096], ["Ga", 0.8164, 0.5763, 0.756], ["Zn", 0.8051, 0.8446, 0.8328], ["O", 0.5324, 0.7155, 0.6931], ["Zn", 0.9244, 0.0137, 0.8888], ["Zn", 0.6503, 0.183, 0.7949], ["Zn", 0.8388, 0.8423, 0.6292], ["Zn", 0.6184, 0.9829, 0.7418], ["O", 0.5043, 0.3677, 0.65], ["O", 0.6372, 0.4292, 0.7668], ["O", 0.4731, 0.7105, 0.8996], ["O", 0.373, 0.8291, 0.8577], ["O", 0.6562, 0.6575, 0.6481], ["O", 0.8032, 0.3443, 0.9129], ["O", 0.6189, 0.8101, 0.7468], ["Zn", 0.2072, 0.7054, 0.9404], ["Ga", 0.1866, 0.0241, 0.6287], ["O", 0.8633, 0.4872, 0.7279], ["O", 0.6913, 0.2036, 0.6498], ["Zn", 0.5811, 0.284, 0.7354], ["Zn", 0.7731, 0.2333, 0.688], ["Zn", 0.0167, 0.4416, 0.733], ["O", 0.5227, 0.8683, 0.6486], ["Zn", 0.8536, 0.3693, 0.6297], ["Ga", 0.7609, 0.7452, 0.9428], ["O", 0.0176, 0.5036, 0.6044], ["Zn", 0.6485, 0.9801, 0.9449], ["O", 0.0331, 0.3496, 0.6474], ["O", 0.1923, 0.8444, 0.965], ["O", 0.8204, 0.1658, 0.8602], ["Ga", 0.2983, 0.4825, 0.9464], ["O", 0.4559, 0.2151, 0.9195], ["O", 0.9532, 0.9188, 0.7948], ["O", 0.0907, 0.1226, 0.706], ["Zn", 0.2316, 0.6397, 0.8395], ["O", 0.826, 0.8912, 0.6986], ["O", 0.1936, 0.8699, 0.6053], ["Zn", 0.3768, 0.9501, 0.8296], ["O", 0.5031, 0.009, 0.9657], ["O", 0.1588, 0.3276, 0.9668], ["O", 0.286, 0.4956, 0.8561], ["O", 0.4965, 0.9958, 0.6036], ["Zn", 0.5108, 0.6948, 0.6264], ["O", 0.8532, 0.1804, 0.6033], ["O", 0.6683, 0.8297, 0.9648], ["Ga", 0.5016, 0.5322, 0.6751], ["O", 0.3465, 0.5093, 0.6449], ["Zn", 0.9826, 0.2103, 0.7834], ["O", 0.6849, 0.3667, 0.605], ["Ga", 0.0365, 0.7059, 0.6592], ["Ga", 0.5422, 0.3924, 0.9387], ["Ga", 0.3384, 0.3458, 0.6257], ["O", 0.3425, 0.4043, 0.914], ["O", 0.0765, 0.4181, 0.7704], ["O", 0.8328, 0.666, 0.9661], ["Ga", 0.4535, 0.8756, 0.8929], ["O", 0.3277, 0.1815, 0.6036], ["Ga", 0.7868, 0.8684, 0.7726], ["O", 0.9571, 0.1721, 0.9101], ["O", 0.8706, 0.0665, 0.7555], ["O", 0.194, 0.8996, 0.7585], ["O", 0.3796, 0.5049, 0.754], ["O", 0.6357, 0.6799, 0.8536], ["Zn", 0.3711, 0.6035, 0.7181], ["O", 0.3505, 0.0318, 0.6503], ["Ga", 0.9485, 0.2967, 0.8372], ["O", 0.3355, 0.6688, 0.8038], ["O", 0.9955, 0.5001, 0.9662], ["Zn", 0.2717, 0.2615, 0.7237], ["Ga", 0.2663, 0.3412, 0.8345], ["Zn", 0.1357, 0.0121, 0.8417], ["Ga", 0.6696, 0.9004, 0.6758], ["Ga", 0.6365, 0.6914, 0.8906], ["O", 0.8519, 0.5357, 0.6545], ["O", 0.827, 0.6736, 0.6042], ["O", 0.5741, 0.1192, 0.7551], ["O", 0.2255, 0.6341, 0.7359], ["O", 0.6305, 0.0193, 0.907], ["O", 0.3336, 0.6738, 0.6036], ["Zn", 0.5059, 0.6546, 0.8207], ["Ga", 0.8357, 0.3576, 0.9487], ["O", 0.6324, 0.5472, 0.7045], ["O", 0.608, 0.271, 0.6958], ["O", 0.462, 0.1088, 0.8065], ["O", 0.8434, 0.2678, 0.8025], ["O", 0.5041, 0.4966, 0.6026], ["Zn", 0.9754, 0.486, 0.7981], ["Ga", 0.1809, 0.524, 0.6286], ["O", 0.0806, 0.2496, 0.8199], ["O", 0.9613, 0.6383, 0.782], ["O", 0.8308, 0.0124, 0.6482], ["O", 0.0103, 0.0191, 0.6039], ["Ga", 0.3558, 0.8708, 0.6319], ["Ga", 0.9023, 0.0856, 0.717], ["Ga", 0.6874, 0.7301, 0.7197], ["O", 0.4712, 0.4779, 0.9655], ["O", 0.7866, 0.8442, 0.9106], ["Ga", 0.3059, 0.5314, 0.8927], ["O", 0.6458, 0.5718, 0.9202], ["O", 0.3213, 0.4176, 0.6972], ["O", 0.3317, 0.1549, 0.9665], ["Ga", 0.4565, 0.4093, 0.7739], ["O", 0.6654, 0.3485, 0.9651], ["O", 0.2706, 0.2023, 0.8571], ["Ga", 0.3667, 0.0352, 0.9433], ["Zn", 0.156, 0.7689, 0.7289], ["Zn", 0.3441, 0.245, 0.8929], ["O", 0.1969, 0.6938, 0.6479], ["Zn", 0.6755, 0.035, 0.6252], ["Ga", 0.9988, 0.1724, 0.6279], ["Zn", 0.026, 0.9296, 0.6899], ["O", 0.962, 0.2854, 0.7059], ["O", 0.0267, 0.8733, 0.6492], ["O", 0.0588, 0.7669, 0.6964], ["O", 0.1722, 0.1868, 0.6456], ["Ga", 0.0666, 0.8391, 0.7886], ["Zn", 0.3705, 0.0598, 0.7704], ["O", 0.8199, 0.744, 0.7476], ["O", 0.031, 0.4954, 0.8362], ["Ga", 0.8004, 0.1922, 0.8964], ["O", 0.6744, 0.8421, 0.6026], ["O", 0.9844, 0.9934, 0.9651], ["O", 0.6729, 0.8197, 0.8041], ["O", 0.1759, 0.3442, 0.6026]]}, "structure_after_r2scan": {"lattice_angstrom": [[9.228, 5.328, 0.0], [-9.228, 5.328, 0.0], [0.0, 0.0, 48.123]], "sites_fractional": [["Si", 0.004, 0.5018, 0.5703], ["Si", 0.1715, 0.8392, 0.571], ["Si", 0.0019, 0.0032, 0.5693], ["Si", 0.1689, 0.3354, 0.5683], ["Si", 0.3347, 0.6688, 0.5692], ["Si", 0.3344, 0.1689, 0.5692], ["Si", 0.502, 0.5001, 0.5684], ["Si", 0.6684, 0.8341, 0.5689], ["Si", 0.4994, 0.9994, 0.5699], ["Si", 0.6703, 0.3388, 0.5708], ["Si", 0.8342, 0.6679, 0.5701], ["Si", 0.838, 0.1692, 0.5691], ["C", 0.1684, 0.6703, 0.5573], ["C", 0.3355, 0.003, 0.5566], ["C", 0.1681, 0.1683, 0.556], ["C", 0.3355, 0.5024, 0.5563], ["C", 0.5011, 0.8343, 0.5563], ["C", 0.5023, 0.3336, 0.5565], ["C", 0.6683, 0.6673, 0.5561], ["C", 0.8352, 0.0016, 0.5563], ["C", 0.6686, 0.169, 0.5581], ["C", 0.8372, 0.5026, 0.5572], ["C", 0.0022, 0.8354, 0.5577], ["C", 0.0024, 0.3357, 0.5561], ["Si", 0.1667, 0.6675, 0.5176], ["Si", 0.3336, 0.0004, 0.5173], ["Si", 0.1667, 0.1667, 0.517], ["Si", 0.3337, 0.5006, 0.517], ["Si", 0.4999, 0.8332, 0.5172], ["Si", 0.5005, 0.333, 0.5172], ["Si", 0.6669, 0.6666, 0.5171], ["Si", 0.8337, 0.0002, 0.5171], ["Si", 0.6668, 0.1672, 0.5178], ["Si", 0.8341, 0.5004, 0.5176], ["Si", 0.0004, 0.8334, 0.5177], ["Si", 0.0002, 0.3337, 0.5171], ["C", 0.1667, 0.5, 0.5042], ["C", 0.3333, 0.8333, 0.5042], ["C", 0.1667, 1.0, 0.5042], ["C", 0.3333, 0.3333, 0.5042], ["C", 0.5, 0.6667, 0.5042], ["C", 0.5, 0.1667, 0.5042], ["C", 0.6667, 0.5, 0.5042], ["C", 0.8333, 0.8333, 0.5042], ["C", 0.6667, 1.0, 0.5042], ["C", 0.8333, 0.3333, 0.5042], ["C", 0.0, 0.6667, 0.5042], ["C", 0.0, 0.1667, 0.5042], ["Si", 0.1667, 0.5, 0.4648], ["Si", 0.3333, 0.8333, 0.4648], ["Si", 0.1667, 1.0, 0.4648], ["Si", 0.3333, 0.3333, 0.4648], ["Si", 0.5, 0.6667, 0.4648], ["Si", 0.5, 0.1667, 0.4648], ["Si", 0.6667, 0.5, 0.4648], ["Si", 0.8333, 0.8333, 0.4648], ["Si", 0.6667, 1.0, 0.4648], ["Si", 0.8333, 0.3333, 0.4648], ["Si", 0.0, 0.6667, 0.4648], ["Si", 0.0, 0.1667, 0.4648], ["C", 0.1667, 0.6667, 0.4517], ["C", 0.3333, 0.0, 0.4517], ["C", 0.1667, 0.1667, 0.4517], ["C", 0.3333, 0.5, 0.4517], ["C", 0.5, 0.8333, 0.4517], ["C", 0.5, 0.3333, 0.4517], ["C", 0.6667, 0.6667, 0.4517], ["C", 0.8333, 0.0, 0.4517], ["C", 0.6667, 0.1667, 0.4517], ["C", 0.8333, 0.5, 0.4517], ["C", 0.0, 0.8333, 0.4517], ["C", 0.0, 0.3333, 0.4517], ["Si", 0.1667, 0.6667, 0.4125], ["Si", 0.3333, 0.0, 0.4125], ["Si", 0.1667, 0.1667, 0.4125], ["Si", 0.3333, 0.5, 0.4125], ["Si", 0.5, 0.8333, 0.4125], ["Si", 0.5, 0.3333, 0.4125], ["Si", 0.6667, 0.6667, 0.4125], ["Si", 0.8333, 0.0, 0.4125], ["Si", 0.6667, 0.1667, 0.4125], ["Si", 0.8333, 0.5, 0.4125], ["Si", 0.0, 0.8333, 0.4125], ["Si", 0.0, 0.3333, 0.4125], ["C", 1.0, 0.5, 0.3995], ["C", 0.1667, 0.8333, 0.3995], ["C", 0.0, 0.0, 0.3995], ["C", 0.1667, 0.3333, 0.3995], ["C", 0.3333, 0.6667, 0.3995], ["C", 0.3333, 0.1667, 0.3995], ["C", 0.5, 0.5, 0.3995], ["C", 0.6667, 0.8333, 0.3995], ["C", 0.5, 1.0, 0.3995], ["C", 0.6667, 0.3333, 0.3995], ["C", 0.8333, 0.6667, 0.3995], ["C", 0.8333, 0.1667, 0.3995], ["Si", 1.0, 0.5, 0.3602], ["Si", 0.1667, 0.8333, 0.3602], ["Si", 0.0, 0.0, 0.3602], ["Si", 0.1667, 0.3333, 0.3602], ["Si", 0.3333, 0.6667, 0.3602], ["Si", 0.3333, 0.1667, 0.3602], ["Si", 0.5, 0.5, 0.3602], ["Si", 0.6667, 0.8333, 0.3602], ["Si", 0.5, 1.0, 0.3602], ["Si", 0.6667, 0.3333, 0.3602], ["Si", 0.8333, 0.6667, 0.3602], ["Si", 0.8333, 0.1667, 0.3602], ["C", 0.1667, 0.6667, 0.3471], ["C", 0.3333, 0.0, 0.3471], ["C", 0.1667, 0.1667, 0.3471], ["C", 0.3333, 0.5, 0.3471], ["C", 0.5, 0.8333, 0.3471], ["C", 0.5, 0.3333, 0.3471], ["C", 0.6667, 0.6667, 0.3471], ["C", 0.8333, 0.0, 0.3471], ["C", 0.6667, 0.1667, 0.3471], ["C", 0.8333, 0.5, 0.3471], ["C", 0.0, 0.8333, 0.3471], ["C", 0.0, 0.3333, 0.3471], ["H", 0.1667, 0.6667, 0.3248], ["H", 0.3333, 0.0, 0.3248], ["H", 0.1667, 0.1667, 0.3248], ["H", 0.3333, 0.5, 0.3248], ["H", 0.5, 0.8333, 0.3248], ["H", 0.5, 0.3333, 0.3248], ["H", 0.6667, 0.6667, 0.3248], ["H", 0.8333, 0.0, 0.3248], ["H", 0.6667, 0.1667, 0.3248], ["H", 0.8333, 0.5, 0.3248], ["H", 0.0, 0.8333, 0.3248], ["H", 0.0, 0.3333, 0.3248], ["Si", 0.9978, 0.499, 0.9998], ["Si", 0.1681, 0.8338, 0.9987], ["Si", 0.998, 0.9962, 0.9986], ["Si", 0.1614, 0.3274, 0.0016], ["Si", 0.331, 0.6622, 0.0002], ["Si", 0.3317, 0.1633, 0.9999], ["Si", 0.4923, 0.4934, 0.0005], ["Si", 0.6646, 0.8282, 0.9995], ["Si", 0.4974, 0.9987, 0.0001], ["Si", 0.6622, 0.3334, 0.0001], ["Si", 0.8326, 0.6646, 0.9996], ["Si", 0.829, 0.1653, 0.0002], ["C", 0.165, 0.6653, 0.0123], ["C", 0.332, 0.9982, 0.0132], ["C", 0.1647, 0.1626, 0.013], ["C", 0.3292, 0.4962, 0.0137], ["C", 0.4989, 0.8313, 0.0123], ["C", 0.4969, 0.331, 0.0132], ["C", 0.6629, 0.662, 0.0124], ["C", 0.8301, 0.9978, 0.0122], ["C", 0.6638, 0.1664, 0.0128], ["C", 0.8312, 0.4979, 0.0129], ["C", 0.9998, 0.8313, 0.0123], ["C", 0.9961, 0.3311, 0.0131], ["Si", 0.1661, 0.6665, 0.0519], ["Si", 0.3328, 0.9995, 0.0522], ["Si", 0.1662, 0.1653, 0.0521], ["Si", 0.3327, 0.4993, 0.0526], ["Si", 0.5, 0.8331, 0.052], ["Si", 0.4996, 0.333, 0.0524], ["Si", 0.666, 0.6659, 0.052], ["Si", 0.8328, 0.9996, 0.0518], ["Si", 0.6662, 0.1668, 0.0522], ["Si", 0.833, 0.4997, 0.0521], ["Si", 0.0004, 0.8332, 0.0517], ["Si", 0.999, 0.3328, 0.0524], ["C", 0.1667, 0.5, 0.0653], ["C", 0.3333, 0.8333, 0.0653], ["C", 0.1667, 1.0, 0.0653], ["C", 0.3333, 0.3333, 0.0653], ["C", 0.5, 0.6667, 0.0653], ["C", 0.5, 0.1667, 0.0653], ["C", 0.6667, 0.5, 0.0653], ["C", 0.8333, 0.8333, 0.0653], ["C", 0.6667, 1.0, 0.0653], ["C", 0.8333, 0.3333, 0.0653], ["C", 0.0, 0.6667, 0.0653], ["C", 0.0, 0.1667, 0.0653], ["Si", 0.1667, 0.5, 0.1046], ["Si", 0.3333, 0.8333, 0.1046], ["Si", 0.1667, 1.0, 0.1046], ["Si", 0.3333, 0.3333, 0.1046], ["Si", 0.5, 0.6667, 0.1046], ["Si", 0.5, 0.1667, 0.1046], ["Si", 0.6667, 0.5, 0.1046], ["Si", 0.8333, 0.8333, 0.1046], ["Si", 0.6667, 1.0, 0.1046], ["Si", 0.8333, 0.3333, 0.1046], ["Si", 0.0, 0.6667, 0.1046], ["Si", 0.0, 0.1667, 0.1046], ["C", 0.1667, 0.6667, 0.1177], ["C", 0.3333, 0.0, 0.1177], ["C", 0.1667, 0.1667, 0.1177], ["C", 0.3333, 0.5, 0.1177], ["C", 0.5, 0.8333, 0.1177], ["C", 0.5, 0.3333, 0.1177], ["C", 0.6667, 0.6667, 0.1177], ["C", 0.8333, 0.0, 0.1177], ["C", 0.6667, 0.1667, 0.1177], ["C", 0.8333, 0.5, 0.1177], ["C", 0.0, 0.8333, 0.1177], ["C", 0.0, 0.3333, 0.1177], ["Si", 0.1667, 0.6667, 0.157], ["Si", 0.3333, 0.0, 0.157], ["Si", 0.1667, 0.1667, 0.157], ["Si", 0.3333, 0.5, 0.157], ["Si", 0.5, 0.8333, 0.157], ["Si", 0.5, 0.3333, 0.157], ["Si", 0.6667, 0.6667, 0.157], ["Si", 0.8333, 0.0, 0.157], ["Si", 0.6667, 0.1667, 0.157], ["Si", 0.8333, 0.5, 0.157], ["Si", 0.0, 0.8333, 0.157], ["Si", 0.0, 0.3333, 0.157], ["C", 1.0, 0.5, 0.1699], ["C", 0.1667, 0.8333, 0.1699], ["C", 0.0, 0.0, 0.1699], ["C", 0.1667, 0.3333, 0.1699], ["C", 0.3333, 0.6667, 0.1699], ["C", 0.3333, 0.1667, 0.1699], ["C", 0.5, 0.5, 0.1699], ["C", 0.6667, 0.8333, 0.1699], ["C", 0.5, 1.0, 0.1699], ["C", 0.6667, 0.3333, 0.1699], ["C", 0.8333, 0.6667, 0.1699], ["C", 0.8333, 0.1667, 0.1699], ["Si", 1.0, 0.5, 0.2093], ["Si", 0.1667, 0.8333, 0.2093], ["Si", 0.0, 0.0, 0.2093], ["Si", 0.1667, 0.3333, 0.2093], ["Si", 0.3333, 0.6667, 0.2093], ["Si", 0.3333, 0.1667, 0.2093], ["Si", 0.5, 0.5, 0.2093], ["Si", 0.6667, 0.8333, 0.2093], ["Si", 0.5, 1.0, 0.2093], ["Si", 0.6667, 0.3333, 0.2093], ["Si", 0.8333, 0.6667, 0.2093], ["Si", 0.8333, 0.1667, 0.2093], ["C", 0.1667, 0.6667, 0.2224], ["C", 0.3333, 0.0, 0.2224], ["C", 0.1667, 0.1667, 0.2224], ["C", 0.3333, 0.5, 0.2224], ["C", 0.5, 0.8333, 0.2224], ["C", 0.5, 0.3333, 0.2224], ["C", 0.6667, 0.6667, 0.2224], ["C", 0.8333, 0.0, 0.2224], ["C", 0.6667, 0.1667, 0.2224], ["C", 0.8333, 0.5, 0.2224], ["C", 0.0, 0.8333, 0.2224], ["C", 0.0, 0.3333, 0.2224], ["H", 0.1667, 0.6667, 0.2446], ["H", 0.3333, 0.0, 0.2446], ["H", 0.1667, 0.1667, 0.2446], ["H", 0.3333, 0.5, 0.2446], ["H", 0.5, 0.8333, 0.2446], ["H", 0.5, 0.3333, 0.2446], ["H", 0.6667, 0.6667, 0.2446], ["H", 0.8333, 0.0, 0.2446], ["H", 0.6667, 0.1667, 0.2446], ["H", 0.8333, 0.5, 0.2446], ["H", 0.0, 0.8333, 0.2446], ["H", 0.0, 0.3333, 0.2446], ["Zn", 0.1204, 0.286, 0.679], ["Ga", 0.6777, 0.5108, 0.6266], ["O", 0.1859, 0.5154, 0.9211], ["Ga", 0.2481, 0.5304, 0.772], ["Ga", 0.5143, 0.1892, 0.6592], ["O", 0.3163, 0.8599, 0.9179], ["O", 0.1521, 0.8432, 0.8222], ["O", 0.3536, 0.1949, 0.7524], ["O", 0.6904, 0.0131, 0.7033], ["Zn", 0.0014, 0.154, 0.9469], ["O", 0.3292, 0.6458, 0.9663], ["Zn", 0.7621, 0.4715, 0.6924], ["O", 0.8226, 0.1726, 0.965], ["O", 0.9335, 0.8994, 0.8588], ["O", 0.4003, 0.3954, 0.8098], ["Ga", 0.7981, 0.5421, 0.7557], ["Zn", 0.7863, 0.807, 0.8325], ["O", 0.5219, 0.6931, 0.6929], ["Zn", 0.9002, 0.9796, 0.8893], ["Zn", 0.6283, 0.1358, 0.7945], ["Zn", 0.8367, 0.8329, 0.6287], ["Zn", 0.6007, 0.9469, 0.7407], ["O", 0.4988, 0.3545, 0.6497], ["O", 0.619, 0.3912, 0.7651], ["O", 0.4606, 0.6729, 0.8992], ["O", 0.3537, 0.7866, 0.8586], ["O", 0.651, 0.6464, 0.6482], ["O", 0.7977, 0.321, 0.9126], ["O", 0.5967, 0.7716, 0.7464], ["Zn", 0.1926, 0.6835, 0.9412], ["Ga", 0.1828, 0.0127, 0.6285], ["O", 0.8663, 0.477, 0.7269], ["O", 0.6853, 0.1898, 0.6494], ["Zn", 0.5543, 0.2405, 0.7345], ["Zn", 0.761, 0.205, 0.6873], ["Zn", 0.0043, 0.4114, 0.7327], ["O", 0.5163, 0.8528, 0.6483], ["Zn", 0.8477, 0.3559, 0.629], ["Ga", 0.7299, 0.7069, 0.9427], ["O", 0.0136, 0.4946, 0.6045], ["Zn", 0.6416, 0.9671, 0.9456], ["O", 0.0275, 0.3366, 0.6477], ["O", 0.1917, 0.8438, 0.9648], ["O", 0.8051, 0.1279, 0.861], ["Ga", 0.2969, 0.4742, 0.9474], ["O", 0.4408, 0.18, 0.9184], ["O", 0.9287, 0.875, 0.7961], ["O", 0.0809, 0.1007, 0.7068], ["Zn", 0.2126, 0.5969, 0.8406], ["O", 0.8162, 0.8664, 0.6986], ["O", 0.1898, 0.8609, 0.6052], ["Zn", 0.3543, 0.9037, 0.83], ["O", 0.5009, 0.002, 0.9657], ["O", 0.1551, 0.3223, 0.9673], ["O", 0.2655, 0.4513, 0.857], ["O", 0.493, 0.9874, 0.6038], ["Zn", 0.5063, 0.6805, 0.6255], ["O", 0.8489, 0.1717, 0.6036], ["O", 0.6636, 0.8181, 0.9647], ["Ga", 0.4908, 0.5129, 0.6744], ["O", 0.3415, 0.4965, 0.6449], ["Zn", 0.9629, 0.1738, 0.783], ["O", 0.6811, 0.3587, 0.605], ["Ga", 0.0292, 0.6908, 0.6586], ["Ga", 0.5075, 0.3519, 0.9402], ["Ga", 0.3333, 0.3345, 0.6252], ["O", 0.3269, 0.3678, 0.9158], ["O", 0.0542, 0.3813, 0.7705], ["O", 0.8293, 0.6597, 0.966], ["Ga", 0.4399, 0.8383, 0.8938], ["O", 0.3243, 0.1732, 0.6036], ["Ga", 0.7657, 0.8311, 0.7729], ["O", 0.942, 0.1426, 0.9102], ["O", 0.8526, 0.0285, 0.7556], ["O", 0.1691, 0.8529, 0.7601], ["O", 0.3535, 0.4569, 0.7542], ["O", 0.6192, 0.6382, 0.8528], ["Zn", 0.3655, 0.5819, 0.7191], ["O", 0.3446, 0.0176, 0.6501], ["Ga", 0.9299, 0.255, 0.8371], ["O", 0.3154, 0.6237, 0.8046], ["O", 0.9914, 0.4963, 0.9654], ["Zn", 0.2607, 0.2465, 0.7246], ["Ga", 0.2481, 0.3011, 0.8345], ["Zn", 0.1136, 0.9712, 0.8427], ["Ga", 0.6601, 0.8766, 0.6752], ["Ga", 0.6222, 0.6492, 0.8901], ["O", 0.8437, 0.5208, 0.6543], ["O", 0.8241, 0.6664, 0.6043], ["O", 0.5507, 0.0781, 0.7548], ["O", 0.2128, 0.6021, 0.7367], ["O", 0.6182, 0.9881, 0.9069], ["O", 0.3309, 0.6669, 0.6038], ["Zn", 0.4887, 0.6152, 0.8209], ["Ga", 0.8287, 0.3483, 0.9485], ["O", 0.6208, 0.5225, 0.7037], ["O", 0.5989, 0.2483, 0.6957], ["O", 0.4401, 0.0608, 0.8065], ["O", 0.8216, 0.2257, 0.8028], ["O", 0.5006, 0.4903, 0.6027], ["Zn", 0.9518, 0.4454, 0.7987], ["Ga", 0.1751, 0.5113, 0.6284], ["O", 0.0631, 0.211, 0.8194], ["O", 0.9309, 0.5958, 0.7839], ["O", 0.8256, 0.9994, 0.6486], ["O", 0.0064, 0.0111, 0.6039], ["Ga", 0.3497, 0.8563, 0.6311], ["Ga", 0.8901, 0.058, 0.717], ["Ga", 0.6774, 0.7038, 0.719], ["O", 0.4676, 0.4743, 0.9659], ["O", 0.7676, 0.8048, 0.91], ["Ga", 0.2913, 0.4935, 0.8935], ["O", 0.6255, 0.5317, 0.9204], ["O", 0.3109, 0.3973, 0.6971], ["O", 0.349, 0.1644, 0.966], ["Ga", 0.4387, 0.368, 0.7741], ["O", 0.6607, 0.3395, 0.9651], ["O", 0.2531, 0.1629, 0.857], ["Ga", 0.3549, 0.0118, 0.9438], ["Zn", 0.1287, 0.7268, 0.7292], ["Zn", 0.3281, 0.2117, 0.8926], ["O", 0.1905, 0.6803, 0.6476], ["Zn", 0.6703, 0.0203, 0.625], ["Ga", 0.9935, 0.161, 0.6277], ["Zn", 0.0197, 0.911, 0.6898], ["O", 0.9472, 0.2566, 0.7058], ["O", 0.0228, 0.8607, 0.6491], ["O", 0.0524, 0.7489, 0.6959], ["O", 0.1673, 0.1751, 0.6455], ["Ga", 0.0434, 0.7961, 0.7902], ["Zn", 0.3469, 0.0162, 0.7702], ["O", 0.8013, 0.7105, 0.7479], ["O", 0.012, 0.4536, 0.8365], ["Ga", 0.7864, 0.1636, 0.8969], ["O", 0.6712, 0.8349, 0.6027], ["O", 0.9941, 0.9957, 0.9654], ["O", 0.6507, 0.7852, 0.804], ["O", 0.1728, 0.3377, 0.6027]]}, "definitions": "The barrier for holes is the channel's valence edge less the insulator's, and that for electrons is the insulator's conduction edge less the channel's. By our own rule, the glass's valence edge passes over one filled level for every 20 anions, which in oxides usually puts it 0.2 to 0.7 eV under the highest, and with nitrogen can put it further. Its conduction edge passes over up to as many empty levels that are spread over fewer than ten atoms.", "run_times": ["r²SCAN and HSE06 on the channel's crystal (8 atoms): 8 s on 16 vCPUs (Intel Xeon).", "melt, quench and vibrations of the glass with PET-MAD, 6 runs (135 atoms): 3,164 to 4,138 s each on 4 vCPUs (AMD EPYC).", "r²SCAN relaxation of the glass in the DFT code, 6 runs (135 atoms): 243 to 547 s each on 16 vCPUs (AMD EPYC, Intel Xeon).", "levels of the glass in the DFT code, once with HSE06 and twice with dielectric-dependent PBE0, 6 runs (135 atoms): 527 to 1,126 s each on 16 vCPUs (AMD EPYC, Intel Xeon).", "melt and quench of the insulator on the channel with PET-MAD, 10 runs (306 atoms): 838 to 2,071 s each on 16 vCPUs (AMD EPYC, Intel Xeon).", "r²SCAN relaxation of the stack in the DFT code, 10 runs (402 atoms): 218 to 411 s each on 16 vCPUs (AMD EPYC, Intel Xeon)."]}